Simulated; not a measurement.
{"formula": "Ti2NiPd", "space_group": "Pmm2", "property": "orbital make-up of the electronic states", "method": {"name": "r²SCAN, with Löwdin's projections of the states", "program": "our DFT code", "known_error": "In our tests on 61 crystals, our DFT code and VASP agreed within 0.05 eV on a centre and 1 point on a share nine times in ten, but another choice of orbitals often changes a share by 10 to 60% of itself, and typically moves a centre by 0.1 eV, or by 0.3 for an early metal's d and 0.7 for a metal's p."}, "notes": ["Our DFT code projects the states on free atoms' orbitals, made orthogonal by Löwdin's method, and our own script averages over energy, so counts and shares are approximate.", "A shell's centre is the mean energy of the middle 80% of its filled states, over all its element's atoms, and its marks are the means around their 10% and 90% points. Its count includes its share of the bonds, so a formally empty shell has one too.", "Energies are from the Fermi level, and states are counted down to −12 eV, or −17 for Ti 3d. A shell may have gaps between its marks, so its centre is a mean and needn't be a level. Weight in a distant band can pull a mark far out, and the centre too.", "Densities of states are of both spins, and are converged to about 5%, except beside narrow peaks and in dips. Those at the Fermi level are averaged over about 0.1 eV, so beside a steep edge they take in its tail.", "The rest of the states lies in shells that aren't named, such as most elements' outer s, or in no orbital, as between the atoms. Most metals' empty p shells aren't projected on, so their neighbours' counts and shares take in part of that weight."], "caution": "The crystal's structure or ground state is in some doubt; see the notes after the results.", "values": {"filled_shells": {"Ti 3d": {"electrons_per_atom": 2.9, "centre_eV": -1.91, "lower_mark_eV": -4.7, "upper_mark_eV": -0.2}, "Ni 3d": {"electrons_per_atom": 8.8, "centre_eV": -2.15, "lower_mark_eV": -3.2, "upper_mark_eV": -1.2}, "Pd 4d": {"electrons_per_atom": 9.1, "centre_eV": -4.28, "lower_mark_eV": -5.3, "upper_mark_eV": -2.5}}, "states_at_the_fermi_level_per_eV_per_atom": 0.93, "mean_states_per_eV_per_atom_in_ranges_from_the_fermi_level": {"−1.5 to 0 eV": 0.83, "−0.3 to 0 eV": 0.98, "0 to 0.3 eV": 0.84, "0 to 1.5 eV": 1.15}, "shares_at_the_fermi_level_percent": {"Ti 3d": 65, "Ni 3d": 15, "Pd 4d": 5, "the rest": 15}, "states_at_the_fermi_level_per_eV_per_atom_of_its_element": {"Ti 3d": 1.21, "Ni 3d": 0.54, "Pd 4d": 0.2}}, "structure": {"cell": {"a": 2.756, "b": 4.409, "c": 4.761}, "sites": [["Ti", "1a", 0, 0, 0], ["Ti", "1b", 0, 0.5, 0.4181], ["Ni", "1c", 0.5, 0, 0.5233], ["Pd", "1d", 0.5, 0.5, 0.8897]], "relaxed_in": "r²SCAN", "starting_structure": "a calculated one from the Materials Project"}, "ground_state": {"method": "r²SCAN", "program": "our DFT code", "energy_above_hull_meV_per_atom": 69, "magnetic_order": "antiferromagnetic", "kind_of_order_is_decided_in_this_method": false}, "notes_on_the_results": {"notes": ["Within 1.5 eV of the Fermi level the density of states, per eV and atom and averaged over about 0.1 eV, is highest (1.46) at +0.50 eV. Within 1.5 eV of the Fermi level it is lowest (0.67) at −1.30 eV.", "The remaining notes are on the crystal's structure and ground state.", "The magnetic order is undecided, since the lowest states are too close to rank with confidence. DFT often gives a metal weak moments that the real one lacks, so this one's may not be real."]}, "run_times": {"this_property": ["Our DFT code, r²SCAN single point with density of states (8 atoms, 416 k-points, 2,520-point k-mesh for the density of states, spin-polarised): 61 s on 16 vCPUs (AMD EPYC)."]}}